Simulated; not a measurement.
{"formula": "CaAu2Si2", "space_group": "I4/mmm", "property": "orbital make-up of the electronic states", "method": {"name": "r²SCAN, with Löwdin's projections of the states", "program": "our DFT code", "known_error": "In our tests on 61 crystals, our DFT code and VASP agreed within 0.05 eV on a centre and 1 point on a share nine times in ten, but another choice of orbitals often changes a share by 10 to 60% of itself, and typically moves a centre by 0.1 eV, or by 0.3 for an early metal's d and 0.7 for a metal's p."}, "notes": ["Our DFT code projects the states on free atoms' orbitals, made orthogonal by Löwdin's method, and our own script averages over energy, so counts and shares are approximate.", "A shell's centre is the mean energy of the middle 80% of its filled states, over all its element's atoms, and its marks are the means around their 10% and 90% points. Its count includes its share of the bonds, so a formally empty shell has one too.", "Energies are from the Fermi level, and states are counted down to −12 eV, or −17 for Si 3p. A shell may have gaps between its marks, so its centre is a mean and needn't be a level. Weight in a distant band can pull a mark far out, and the centre too.", "Densities of states are of both spins, and are converged to about 5%, except beside narrow peaks and in dips. Those at the Fermi level are averaged over about 0.1 eV, so beside a steep edge they take in its tail.", "The rest of the states lies in shells that aren't named, such as most elements' outer s, or in no orbital, as between the atoms. Most metals' empty p shells aren't projected on, so their neighbours' counts and shares take in part of that weight.", "The empty d shell of Ca is projected on for the shares, and not for the counts.", "The d shell of Ca is wide enough to take in part of the neighbours' states, so its weight at the Fermi level can be too high.", "These states are calculated without spin–orbit coupling, which would split Au 5d."], "structure": {"cell": {"a": 4.339, "c": 10.019}, "sites": [["Ca", "2a", 0, 0, 0], ["Au", "4d", 0, 0.5, 0.25], ["Si", "4e", 0, 0, 0.3846]], "relaxed_in": "r²SCAN", "starting_structure": "a calculated one from the Materials Project"}, "values": {"filled_shells": {"Au 5d": {"electrons_per_atom": 9.6, "centre_eV": -5.53, "lower_mark_eV": -7.1, "upper_mark_eV": -3.6}, "Si 3p": {"electrons_per_atom": 3.4, "centre_eV": -3.81, "lower_mark_eV": -7.6, "upper_mark_eV": -0.7}}, "states_at_the_fermi_level_per_eV_per_atom": 0.26, "mean_states_per_eV_per_atom_in_ranges_from_the_fermi_level": {"−1.5 to 0 eV": 0.38, "−0.3 to 0 eV": 0.28, "0 to 0.3 eV": 0.26, "0 to 1.5 eV": 0.23}, "shares_at_the_fermi_level_percent": {"Si 3p": 47, "Ca 3d": 18, "Au 5d": 15, "the rest": 20}, "states_at_the_fermi_level_per_eV_per_atom_of_its_element": {"Ca 3d": 0.23, "Au 5d": 0.096, "Si 3p": 0.3}}, "ground_state": {"method": "r²SCAN", "program": "our DFT code", "energy_above_hull_meV_per_atom": 0, "magnetic_order": "none"}, "notes_on_the_results": {"notes": ["Within 1.5 eV of the Fermi level the density of states, per eV and atom and averaged over about 0.1 eV, is highest (0.45) at −1.05 eV. It stays above half of that from −2.78 to +0.78 eV. Within 1.5 eV of the Fermi level it is lowest (0.18) at +1.40 eV."]}, "run_times": {"this_property": ["Our DFT code, r²SCAN single point with density of states, 2 runs (5 atoms, 9×9×9 k-mesh, 17×17×17 k-mesh for the density of states): 13 to 37 s each on 4 vCPUs (AMD EPYC).", "Of these, the runs added for the analysis of the shells used 2.5 vCPU-minutes.", "Of these, the runs added for the analysis of the Fermi level used 52 vCPU-seconds."]}}